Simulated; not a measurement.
{"formula": "Ba7Ru4O15Cl2", "space_group": "R-3m", "property": "plasma frequency and Fermi velocity", "method": {"name": "r²SCAN", "program": "The DFT code and BoltzTraP2 26.3.1", "known_error": "In our tests on 28 metals, its plasma frequencies missed the measured ones by 13% in the median and were mostly too high, most of all in the magnets Fe and FeSn, at 1.7 and 2.6 times the measured."}, "notes": ["BoltzTraP2 interpolated the bands from 6860 irreducible k-points. The sums over the Fermi surface are at 300 K, without spin–orbit coupling. The plasma frequency is Drude's, unscreened. All electrons are taken to have one mean free path λ, which isn't calculated. Correlations that make electrons heavier are left out.", "These are the figures of the magnetic order that is given, and can change much with that order.", "The remaining notes are on the crystal's structure and ground state.", "Without a U, r²SCAN can turn an insulating oxide or halide with moments into a metal.", "r²SCAN can give a metal moments that are too large, or that the real one lacks, and can choose the wrong order."], "caution": "Some of these results are doubtful; see the notes after them.", "structure": {"cell": {"a": 5.807, "c": 51.894}, "sites": [["Ba", "3a", 0, 0, 0], ["Ba", "6c", 0, 0, 0.0833], ["Ba", "6c", 0, 0, 0.2064], ["Ba", "6c", 0, 0, 0.2866], ["Ru", "6c", 0, 0, 0.3539], ["Ru", "6c", 0, 0, 0.4061], ["O", "9e", 0.5, 0, 0], ["O", "18h", 0.1515, 0.8485, 0.6212], ["O", "18h", 0.1604, 0.8396, 0.4245], ["Cl", "6c", 0, 0, 0.1441]], "relaxed_in": "r²SCAN", "starting_structure": "a measured one from the Crystallography Open Database"}, "values": {"plasma_frequency_eV": 1.19, "rms_fermi_velocity_1e5_m_per_s": 3.55, "resistivity_times_mean_free_path_1e-16_ohm_m2": 124, "lowest_plasma_frequency_eV": 0.0, "highest_plasma_frequency_eV": 1.46, "resistivity_times_mean_free_path_along_best_axis_1e-16_ohm_m2": 82.4, "resistivity_times_mean_free_path_along_worst_axis_1e-16_ohm_m2": null, "spin_polarisation_of_current_percent": 100}, "ground_state": {"method": "r²SCAN", "program": "dft", "energy_above_hull_meV_per_atom": 0, "magnetic_order": "ferrimagnetic", "kind_of_order_is_decided_in_this_method": false}, "notes_on_the_results": {"notes": ["The plasma frequency is 1.46 eV in the ab plane and 0.00 along c, with a root mean square of 1.19.", "The resistivity times λ is 82.4 × 10⁻¹⁶ Ω m² in the ab plane and over 100000 along c, with a harmonic mean of 124. A product of over 999 isn't given as a value, since it is only rough, and the k-mesh's noise can make it far too low.", "The mean plasma frequency is 1.19 eV for the majority spin and 0.00 eV for the minority spin, which add in squares. In these sums the two spins have 0.08 and 0.00 states per eV and atom. With one relaxation time, the current's spin polarisation is 100%, in favour of the majority spin.", "A plasma frequency under 0.2 eV may be mostly the k-mesh's noise.", "The remaining notes are on the crystal's structure and ground state.", "The magnetic order is undecided, since the lowest states are too close to rank with confidence.", "The Ru ions lie on a symmetry axis and, by a rough count from the net moment, may have their d level partly filled, and no run started from a Jahn–Teller distortion that alternates from ion to ion. So r²SCAN could have missed a gap that needs such a distortion, or an order of the orbitals or charges.", "The ground state leaves out spin–orbit coupling, which is strong on Ru, and can change or remove the moments, and with them the order and any gap."]}, "run_times": {"this_property": ["r²SCAN single point with band energies, 35 runs (28 atoms, 200 k-points, spin-polarised): from 30 s (bands at 21 k-points) to 4.1 min (bands at 320 k-points) on 16 vCPUs, summing to 73 min.", "BoltzTraP2, band interpolation and Boltzmann transport, 6 runs (28 atoms): from 2 s (10 bands, 21 irreducible k-points) to 36 s (11 bands, 2,475 irreducible k-points) on 4 vCPUs (Intel Xeon), summing to 53 s.", "BoltzTraP2, band interpolation and Boltzmann transport (28 atoms, 11 bands, 6,860 irreducible k-points): 3.4 min on 32 vCPUs (AMD EPYC).", "Together these used 21 vCPU-hours."]}}